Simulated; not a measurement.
{"formula": "Hg2IrF8", "space_group": "C2/m", "property": "a calculation that gave no result", "of": {"calculation": "magnetocrystalline anisotropy", "settings": {"functional": "r2SCAN", "self-consistent": false}}, "method": {"name": "magnetocrystalline anisotropy, for the crystal as relaxed in r²SCAN", "program": "dft"}, "notes": ["The remaining notes are on the crystal's structure and ground state.", "The magnetic orders were compared without spin–orbit coupling, which is strong on Ir, and can change which is lowest.", "r²SCAN can choose the wrong magnetic order, or give one to a crystal that really has none."], "caution": "The crystal's structure or ground state is in some doubt; see the notes after the results.", "structure": {"cell": {"a": 9.57, "b": 7.445, "c": 4.633, "beta": 109.65}, "sites": [["Hg", "4i", 0.3431, 0, 0.6385], ["Ir", "2a", 0, 0, 0], ["F", "4i", 0.121, 0, 0.7455], ["F", "4i", 0.41, 0, 0.1897], ["F", "8j", 0.1398, 0.1737, 0.2583]], "relaxed_in": "r²SCAN", "starting_structure": "a calculated one from the Alexandria database"}, "ground_state": {"method": "r²SCAN", "program": "dft", "energy_above_hull_meV_per_atom": 2, "magnetic_order": "ferromagnetic", "kind_of_order_is_decided_in_this_method": false}, "notes_on_the_results": {"notes": ["The anisotropy is not settled, since r²SCAN loses the gap that the crystal has in its ground state; and since the spins' response to spin–orbit coupling could not be solved in second variation. The finest k-mesh has 288 points, with a smearing of 0.1 eV.", "The remaining notes are on the crystal's structure and ground state.", "The magnetic order is undecided, since the lowest states are too close to rank with confidence.", "Without a U, the gap in r²SCAN of a compound with moments on an open d shell can be several times too narrow."]}, "run_times": {"this_calculation": ["r²SCAN single point with force-theorem magnetic anisotropy, stopped by an error (11 atoms, 108 k-points, spin-polarised): 25 s on 16 vCPUs (Intel Xeon).", "r²SCAN single point (11 atoms, 108 k-points, spin-polarised): 57 s on 4 vCPUs (Intel Xeon).", "r²SCAN single point (11 atoms, 288 k-points, spin-polarised): 33 s on 16 vCPUs (Intel Xeon).", "pymatgen, Ewald sums of magnetic dipoles: 1 s on 4 vCPUs (AMD EPYC).", "Together these used 19 vCPU-minutes."]}}